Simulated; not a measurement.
{"formula": "NaAc4AuO8", "space_group": "Cmmm", "property": "spin–orbit splittings at the band edges", "method": {"name": "r²SCAN with spin–orbit coupling", "program": "dft", "known_error": "In our tests on 11 semiconductors with no atom heavier than tellurium, r²SCAN's split-off energies were typically 5% under the measured ones (in Carrier and Wei, arXiv:cond-mat/0403409), while its gaps are usually too narrow, and its spin splittings have had only one test against measurement (Sakano et al., arXiv:1205.3005)."}, "notes": ["The bands, and so the gap, were made self-consistent with spin–orbit coupling, with no atom moved.", "The crystal has an inversion, which with time reversal keeps every level twofold, so no band's spins are split.", "Coordinates of k are in the reciprocal axes of the conventional cell.", "The remaining notes are on the crystal's structure and ground state.", "In our tests on compounds of Rh, Ir, Pd, Pt or Au with oxygen or a halogen, the gap in r²SCAN was typically 30 to 50% narrower than HSE06's, which may itself be too wide."], "structure": {"cell": {"a": 5.998, "b": 12.905, "c": 6}, "sites": [["Na", "2a", 0, 0, 0], ["Au", "2c", 0.5, 0, 0.5], ["Ac", "4i", 0, 0.3517, 0], ["Ac", "4j", 0, 0.1495, 0.5], ["O", "8m", 0.25, 0.25, 0.2481], ["O", "8o", 0.2625, 0, 0.2632]], "relaxed_in": "r²SCAN", "starting_structure": "a guess, made by putting other elements into another crystal's structure, and relaxing or resizing it with learned potentials"}, "values": {"r²SCAN_gap_without_the_coupling_eV": 2.23, "r²SCAN_gap_with_the_coupling_eV": 2.17, "valence_top_at": "near k = (0.59, 0.01, 0.5)", "conduction_bottom_at": "near k = (0.51, 0, 0.5)", "valence_spin_splitting_meV": 0, "valence_spin_splitting_coefficient_α_eV_Å": 0, "conduction_spin_splitting_meV": 0, "conduction_spin_splitting_coefficient_α_eV_Å": 0}, "ground_state": {"method": "r²SCAN", "program": "dft", "energy_above_hull_meV_per_atom": 0, "magnetic_order": "none"}, "notes_on_the_results": {"notes": ["Without the coupling, neither edge is a threefold level that lies clear of the other bands, so no split-off energy is given."]}, "run_times": {"this_property": ["r²SCAN+SOC single point with band energies (14 atoms, 36 k-points, with a search for the band edges over many further k-points): 2.5 min on 16 vCPUs (AMD EPYC)."]}}